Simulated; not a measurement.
{"formula": "BaAcO2Br", "space_group": "I4mm", "property": "relaxed structure and formation energy", "method": {"name": "r²SCAN+rVV10", "program": "dft", "known_error": "On compounds with a large volume per atom in our tests, it missed measured formation enthalpies by 0.06 eV per atom and volumes by 1.7% on average."}, "notes": ["A learned potential took the relaxation's first steps, and DFT finished it. No distortion of lower symmetry was looked for, except any that an order of spins or orbitals brings, so the crystal may be unstable against one.", "The values with spin–orbit coupling rest on a further run, with no atom moved. All the others leave it out.", "The hull is built from a list of measured and predicted phases of these elements, in the same method. Most of those were relaxed by a learned potential and then loosely by DFT, which in a few left the potential's cell as it was.", "The formation energy is relative to bcc Ba, fcc Ac, O₂ molecules and solid Br₂.", "Our list of phases has no other structure of this formula, so none was compared.", "Actinium has no stable isotope, so this crystal is radioactive.", "The gap in r²SCAN+rVV10 is typically 20 to 30% too narrow, by our tests."], "structure": {"cell": {"a": 4.261, "c": 13.604}, "sites": [["Ba", "2a", 0, 0, 0], ["Ac", "2a", 0, 0, 0.3175], ["O", "4b", 0, 0.5, 0.3971], ["Br", "2a", 0, 0, 0.659]], "relaxed_in": "r²SCAN+rVV10", "before_relaxation": {"source": "a calculated one from the Alexandria database", "space_group": "I4mm", "cell": {"a": 4.321, "c": 14.142}, "sites": [["Ba", "2a", 0, 0, 0], ["Ac", "2a", 0, 0, 0.3239], ["O", "4b", 0, 0.5, 0.3986], ["Br", "2a", 0, 0, 0.6607]]}}, "values": {"formation_energy_eV_per_atom": -3.168, "energy_above_hull_meV_per_atom": 35, "cohesive_energy_eV_per_atom": 5.82, "band_gap_eV": 3.49, "gap_is_direct": false, "least_direct_gap_eV": 3.72, "density_g_per_cm3": 6.41, "volume_Å3_per_atom": 24.69, "magnetic_order": "none", "formation_energy_with_spin_orbit_eV_per_atom": -3.166, "band_gap_with_spin_orbit_eV": 3.46, "least_direct_gap_with_spin_orbit_eV": 3.63, "dimensions_of_bonding": 3, "is_polar": true, "nearest_neighbours_Å": {"Ac–O": 2.39, "Ba–O": 2.55, "Ac–Br": 3.7}, "neighbours": {"Ba": "4 O at 2.55 Å and 4 Br at 3.71 Å [BaO₄Br₄ square antiprism]", "Ac": "4 O at 2.39 Å and 4 Br at 3.70 Å [AcO₄Br₄ square antiprism]", "O": "2 Ac at 2.39 Å and 2 Ba at 2.55 Å", "Br": "4 Ac at 3.70 Å and 4 Ba at 3.71 Å"}, "shortest_distances_of_other_pairs_Å": {"Ba–Ac": 3.9}, "lowest_mixture_of_other_formulas": [{"formula": "Ac2O3", "space_group": "P-3m1", "share_of_atoms": 0.5, "formation_energy_eV_per_atom": -3.659, "structure_is_from": "the Materials Project"}, {"formula": "Ba2OBr2", "space_group": "Ibam", "share_of_atoms": 0.5, "formation_energy_eV_per_atom": -2.747, "structure_is_from": "the Materials Project"}], "energy_above_that_mixture_meV_per_atom": 35}, "notes_on_the_results": {"notes": ["Through its 4 O and 4 Br, Ba shares faces with 4 Ba and 1 Ac, edges with 8 Ac, and corners with 4 Ba and 4 Ac. Through its 4 O and 4 Br, Ac shares faces with 1 Ba and 4 Ac, edges with 8 Ba, and corners with 4 Ba and 4 Ac.", "No moments survive from a start with parallel spins.", "The band gap is indirect, from a point near k = (0.31, 0.31, 0) to Γ. The least direct gap lies at Γ. Here k is in the reciprocal axes of the conventional cell."]}, "run_times": {"relaxation_and_ground_state": ["The learned potential PET-MAD, first guess at the structure, which DFT may not use (5 atoms): 12 s on 4 vCPUs (AMD EPYC).", "r²SCAN+rVV10 single point, 3 runs (5 atoms): from 14 s (75 k-points) to 36 s (72 k-points, spin-polarised) on 4 vCPUs (Intel Xeon), summing to 68 s.", "r²SCAN+rVV10 relaxation (5 atoms, 72 k-points, 7 steps): 94 s on 4 vCPUs (Intel Xeon).", "r²SCAN+rVV10 single point with band energies, 2 runs (5 atoms, 72 k-points): 16 s (bands at 10 k-points) and 24 s (bands at 55 k-points) on 4 vCPUs (Intel Xeon).", "r²SCAN+rVV10+SOC single point with band energies (5 atoms, 75 k-points, bands at 10 k-points): 38 s on 4 vCPUs (Intel Xeon).", "Together these used 17 vCPU-minutes."]}}